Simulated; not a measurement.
{"formula": "Ba2Pd3PtSn4", "space_group": "P-4m2", "property": "optical response and colour of a metal", "method": {"name": "r²SCAN", "program": "dft", "known_error": "In our tests on 21 metals, its reflectance near 633 nm missed the measured one by 4 percentage points in the median, but by 19 to 28 in copper, TiN and AuAl₂, and in an earlier test by 38 in VN."}, "notes": ["The spectrum is that of independent particles, without local fields or spin–orbit coupling. The free electrons' damping isn't calculated, but taken as 0.1 eV. The transitions between bands are smeared by 0.1 eV, and their lifetimes, which would smooth peaks and dips, are left out.", "A reflectance is a flat surface's at normal incidence, and the colour is that of its mirror reflection in daylight. They and ε are means over polarisations. The film is free-standing and has that mean ε, and the sunlight is AM1.5G. The sphere is far smaller than the wavelength, and a value for a range is a mean over photon energy.", "The lowest plasmon is taken as the first energy at which ε₁ rises through zero with an ε₂ under 2, or under 5 if that zero is sharp. The strongest peak of energy loss can lie far higher. Over 8 eV ε₁ often grazes zero, so the plasmon can be many eV wide, and another zero could have counted. Its energy hasn't been tested against measurement."], "values": {"unscreened_plasma_energy_of_free_electrons_eV": 4.37, "least_unscreened_plasma_energy_over_polarisations_eV": 2.73, "polarisation_of_plasmon_and_onset": "across c", "lowest_plasmon_eV": 11.35, "interband_onset_eV": null, "reflectance_percent": {"450 nm": 38, "550 nm": 62, "633 nm": 63, "650 nm": 64}, "permittivity_at_633_nm": {"ε1": -8.4, "ε2": 12}, "interband_ε2": {"0.5 eV": 55, "0.75 eV": 54, "1 eV": 33, "1.25 eV": 25, "1.5 eV": 20, "2 eV": 11, "3 eV": 5.2, "5 eV": 6.7}, "plasmonic_quality_−ε1/ε2_at_633_nm": 0.73, "colour_CIELAB": {"L*": 82, "a*": -6, "b*": 20, "C*": 21}, "sunlight_absorbed_by_an_opaque_piece_percent": 37, "daylight_through_a_10_nm_film_percent": 42, "width_of_hyperbolic_range_eV": 0.0, "absorption_of_a_small_sphere_in_water_um2_per_um3": {"400 to 700 nm": 33, "700 to 1350 nm": 5.3}, "mean_interband_ε2_from_800_to_2500_nm": 37}, "structure": {"cell": {"a": 4.741, "c": 10.899}, "sites": [["Ba", "2g", 0, 0.5, 0.2467], ["Pd", "1a", 0, 0, 0], ["Pd", "2g", 0, 0.5, 0.6286], ["Pt", "1b", 0.5, 0.5, 0], ["Sn", "1c", 0.5, 0.5, 0.5], ["Sn", "1d", 0, 0, 0.5], ["Sn", "2g", 0, 0.5, 0.8823]], "relaxed_in": "r²SCAN", "starting_structure": "a calculated one from the Alexandria database"}, "ground_state": {"method": "r²SCAN", "program": "dft", "energy_above_hull_meV_per_atom": 20, "magnetic_order": "none"}, "notes_on_the_results": {"notes": ["The free electrons' plasma energy is 4.37 eV (5.0 across c and 2.7 along c). The plasmon is given for light polarised across c, where the crystal conducts best. That polarisation's ε₁ first rises through zero at 3.31 eV, but with an ε₂ of 5.6 that is too damped to count as a plasmon. The lowest zero that is sharp, or has little loss, is the plasmon at 11.35 eV. By axis, the lowest plasmons are: none under 8 eV (a zero at 3.31 eV is too damped) across c and 2.72 eV (a zero at 0.44 eV is too damped) along c.", "Up to 8 eV, the mean ε₂ of the transitions between bands has a local peak of 7.6 at 4.7 eV. For light polarised across c, the ε₂ of the transitions between bands is already over 1 at 0.3 eV, the lowest energy that is looked at, so no onset is given. A clear window, in which it stays under 1 just above the plasmon, is looked for only where the plasmon lies under 5 eV.", "At 633 nm, depending on the polarisation, it reflects 63% across c and 65% along c, a contrast of 2 points.", "Between 0.5 and 5 eV, a small sphere of it in water absorbs with its most prominent peak at 2.56 eV, where its cross-section for each volume is 52 μm² per μm³ and ε is −2.5 + 3.4i for the polarisation that absorbs most. The sphere's plasmon needs ε₁ near −3.5 and a small ε₂.", "From 4.89 eV to 5.62 eV, ε₁ is negative for one polarisation and positive for another, and that is the widest of several such stretches. But to count as hyperbolic it has to be larger in size than ε₂ in both, and no such range is 0.05 eV wide. Within that stretch it comes nearest at 4.96 eV, where ε is 0.19 + 6.2i across c and −0.27 + 7.9i along c."]}, "run_times": {"this_property": ["r²SCAN single point with independent-particle optics (10 atoms, 256 k-points, 128-point k-mesh for the optics, 177 bands, k·p interpolation between the k-points): 2.7 min on 4 vCPUs (AMD EPYC)."]}}